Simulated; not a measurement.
{"formula": "CaFe2(HPO4)(PO4)2", "space_group": "P2_1/c", "property": "electric field gradients and quadrupole couplings", "method": {"name": "r²SCAN+U (U = 2.5 eV on Fe)", "program": "dft", "known_error": "In our tests on 74 crystals, none a known magnet or with a U, 83 quadrupole couplings lay typically 10% from the measured ones, but small ones can be far off, and in four salts with nearly degenerate d orbitals Fe's Mössbauer splittings were mostly 1.6 to 3 times too large."}, "notes": ["The gradients are for atoms at rest. Vzz is the tensor's principal value of largest size. A coupling is the size of eQVzz/h, for the isotope's tabulated quadrupole moment Q (Stone, IAEA, INDC(NDS)-0833, 2021). A site's number counts its element's sites in the structure's order.", "The gradients are those of the magnetic state, whose order, uneven filling of the orbitals or slight distortion can give a site a gradient or an asymmetry that the structure's symmetry forbids. Where it makes a site's atoms differ, the largest is given. An NQR line leaves out the hyperfine field of that order, which would split it.", "Our tests had no ²H. Where water or a CH₃, NH₃ or NH₄ group turns, a measured coupling is an average, and can be far smaller.", "The remaining notes are on the crystal's structure and ground state.", "In our tests on oxides, the gap in r²SCAN with a U missed measured ones by 0.5 eV on average, and was about as often too wide as too narrow.", "r²SCAN+U can choose the wrong magnetic order, or give one to a crystal that really has none."], "caution": "Some of these results are doubtful; see the notes after them.", "structure": {"cell": {"a": 6.383, "b": 19.835, "c": 9.01, "beta": 133.58}, "sites": [["Ca", "4e", 0.201, 0.0799, 0.0569], ["Fe", "4e", 0.3131, 0.0983, 0.718], ["Fe", "4e", 0.3429, 0.7109, 0.4019], ["H", "4e", 0.3345, 0.0587, 0.4066], ["P", "4e", 0.1394, 0.2469, 0.0861], ["P", "4e", 0.1723, 0.5505, 0.2871], ["P", "4e", 0.3032, 0.6222, 0.8852], ["O", "4e", 0.0049, 0.7007, 0.3698], ["O", "4e", 0.0037, 0.1064, 0.7167], ["O", "4e", 0.045, 0.5222, 0.3673], ["O", "4e", 0.0774, 0.0795, 0.4278], ["O", "4e", 0.0891, 0.7128, 0.109], ["O", "4e", 0.3119, 0.1993, 0.0684], ["O", "4e", 0.3309, 0.6002, 0.736], ["O", "4e", 0.3494, 0.4997, 0.2819], ["O", "4e", 0.3497, 0.2002, 0.7608], ["O", "4e", 0.3969, 0.6072, 0.4362], ["O", "4e", 0.3975, 0.6934, 0.9583], ["O", "4e", 0.5047, 0.5735, 0.0786]], "relaxed_in": "r²SCAN+U (U = 2.5 eV on Fe)", "starting_structure": "a calculated one from the Materials Project"}, "values": {"sites": {"Ca": {"Vzz_1e21_V_per_m2": 2.49, "asymmetry": 0.4, "isotope": "43Ca", "quadrupole_coupling_size_MHz": 2.45, "highest_NQR_line_MHz": 0.517}, "Fe1": {"Vzz_1e21_V_per_m2": 4.81, "asymmetry": 0.21}, "Fe2": {"Vzz_1e21_V_per_m2": -1.87, "asymmetry": 0.36}, "H": {"Vzz_1e21_V_per_m2": 3.38, "asymmetry": 0.11, "isotope": "2H", "quadrupole_coupling_size_MHz": 0.234, "highest_NQR_line_MHz": 0.182}, "P1": {"Vzz_1e21_V_per_m2": 1.27, "asymmetry": 0.22}, "P2": {"Vzz_1e21_V_per_m2": -2.03, "asymmetry": 0.41}, "P3": {"Vzz_1e21_V_per_m2": 3.21, "asymmetry": 0.54}, "O1": {"Vzz_1e21_V_per_m2": 9.29, "asymmetry": 0.4, "Vzz_axis": "towards a neighbouring P", "isotope": "17O", "quadrupole_coupling_size_MHz": 5.75, "highest_NQR_line_MHz": 1.67}, "O2": {"Vzz_1e21_V_per_m2": 10.1, "asymmetry": 0.45, "Vzz_axis": "towards a neighbouring P", "isotope": "17O", "quadrupole_coupling_size_MHz": 6.26, "highest_NQR_line_MHz": 1.81}, "O3": {"Vzz_1e21_V_per_m2": 8.63, "asymmetry": 0.31, "Vzz_axis": "towards a neighbouring P", "isotope": "17O", "quadrupole_coupling_size_MHz": 5.34, "highest_NQR_line_MHz": 1.57}, "O4": {"Vzz_1e21_V_per_m2": 10.5, "asymmetry": 0.18, "Vzz_axis": "towards a neighbouring P", "isotope": "17O", "quadrupole_coupling_size_MHz": 6.47, "highest_NQR_line_MHz": 1.93}, "O5": {"Vzz_1e21_V_per_m2": 10.1, "asymmetry": 0.29, "Vzz_axis": "towards a neighbouring P", "isotope": "17O", "quadrupole_coupling_size_MHz": 6.22, "highest_NQR_line_MHz": 1.84}, "O6": {"Vzz_1e21_V_per_m2": 8.97, "asymmetry": 0.42, "Vzz_axis": "towards a neighbouring P", "isotope": "17O", "quadrupole_coupling_size_MHz": 5.55, "highest_NQR_line_MHz": 1.61}, "O7": {"Vzz_1e21_V_per_m2": 8.91, "asymmetry": 0.58, "Vzz_axis": "towards a neighbouring P", "isotope": "17O", "quadrupole_coupling_size_MHz": 5.51, "highest_NQR_line_MHz": 1.56}, "O8": {"Vzz_1e21_V_per_m2": 9.4, "asymmetry": 0.49, "Vzz_axis": "towards a neighbouring P", "isotope": "17O", "quadrupole_coupling_size_MHz": 5.82, "highest_NQR_line_MHz": 1.67}, "O9": {"Vzz_1e21_V_per_m2": 9.53, "asymmetry": 0.79, "Vzz_axis": "towards a neighbouring P", "isotope": "17O", "quadrupole_coupling_size_MHz": 5.9, "highest_NQR_line_MHz": 1.61}, "O10": {"Vzz_1e21_V_per_m2": 8.6, "asymmetry": 0.47, "Vzz_axis": "towards a neighbouring P", "isotope": "17O", "quadrupole_coupling_size_MHz": 5.32, "highest_NQR_line_MHz": 1.54}, "O11": {"Vzz_1e21_V_per_m2": 9.8, "asymmetry": 0.09, "Vzz_axis": "towards a neighbouring P", "isotope": "17O", "quadrupole_coupling_size_MHz": 6.07, "highest_NQR_line_MHz": 1.82}, "O12": {"Vzz_1e21_V_per_m2": -11.6, "asymmetry": 0.95, "Vzz_axis": "at 87° to the line to its nearest atom, an H", "isotope": "17O", "quadrupole_coupling_size_MHz": 7.19, "highest_NQR_line_MHz": 1.91}}}, "ground_state": {"method": "r²SCAN+U", "program": "dft", "energy_above_hull_meV_per_atom": 0, "magnetic_order": "antiferromagnetic"}, "notes_on_the_results": {"notes": ["By Löwdin's projections, O12's p orbital along the axis of Vzz holds 1.87 electrons, and the two across it 1.59 each on average; O2's p orbital along the axis of Vzz holds 1.58 electrons, and the two across it 1.79 each on average; O4's p orbital along the axis of Vzz holds 1.57 electrons, and the two across it 1.80 each on average. These counts move charge from anions to cations, so they compare only between sites with like neighbours, and to about 0.03 electron. In our tests such counts followed large changes of a gradient, but not always those of about 10%.", "Where the asymmetry is near 1, Vzz's sign and axis say little."]}, "run_times": {"this_property": ["r²SCAN+U single point with electric field gradients (152 atoms, 24 k-points, spin-polarised): 4.7 min on 32 vCPUs (Intel Xeon).", "r²SCAN+U single point (152 atoms, 24 k-points, spin-polarised): 6.2 min on 32 vCPUs (Intel Xeon).", "Together these used 5.8 vCPU-hours."]}}